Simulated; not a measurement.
{"formula": "LuTiO3", "space_group": "Cc", "property": "surface energy and band edges", "of": {"face": "(1 1 0)", "terminations": ["Lu2TiO4, with TiO2 at 0.25 Å beneath it as cut", "Ti, with Lu2O3 at 0.17 Å beneath it as cut"]}, "method": {"name": "r²SCAN+U (U = 1.4 eV on Ti) on a slab", "program": "dft"}, "notes": ["The slab's two sides differ, so its energy and stress are their means, and any pair of numbers is in the order of the terminations.", "With a U, the d or f electrons at a face may have several states, and no other was sought.", "The slab is bare and stoichiometric. A learned potential (PET-OMat) chose its cut.", "The remaining notes are on the crystal's structure and ground state.", "r²SCAN+U can choose the wrong magnetic order, or give one to a crystal that really has none.", "A U can give moments to a compound with one d electron that really has none, as it does the metal SrVO₃, and VO₂, whose ions really pair."], "caution": "Some of these results are doubtful; see the notes after them.", "values": {"mean_surface_energy_J_per_m2": null, "ionisation_energy_eV": null, "electron_affinity_eV": null}, "structure": {"cell": {"a": 10.385, "b": 5.989, "c": 11.792, "beta": 90.39}, "sites": [["Lu", "4a", 0, 0.0035, 0], ["Lu", "4a", 0.1619, 0.4967, 0.4563], ["Lu", "4a", 0.328, 0.0053, 0.0021], ["Ti", "4a", 0.1852, 0.1874, 0.7325], ["Ti", "4a", 0.3307, 0.384, 0.2326], ["Ti", "4a", 0.4721, 0.1896, 0.7332], ["O", "4a", 0.0061, 0.0061, 0.7134], ["O", "4a", 0.0082, 0.347, 0.0707], ["O", "4a", 0.1553, 0.4873, 0.2599], ["O", "4a", 0.1634, 0.1467, 0.9023], ["O", "4a", 0.1647, 0.1937, 0.561], ["O", "4a", 0.317, 0.357, 0.0684], ["O", "4a", 0.3311, 0.0185, 0.2086], ["O", "4a", 0.346, 0.3199, 0.3925], ["O", "4a", 0.4795, 0.1804, 0.8968]], "relaxed_in": "r²SCAN+U (U = 1.4 eV on Ti)", "starting_structure": "a guess, made by putting other elements into another crystal's structure, and relaxing or resizing it with learned potentials", "slab": {"atoms": 90, "thickness_A": 15.6, "surface_cell": {"a": 5.99, "b": 11.79, "gamma": 90.3}}}, "ground_state": {"method": "r²SCAN+U", "program": "dft", "energy_above_hull_meV_per_atom": 10, "magnetic_order": "ferromagnetic", "kind_of_order_is_decided_in_this_method": false}, "notes_on_the_results": {"notes": ["Those differ slightly, which adds to the error of any difference between the runs, and can by itself fail a check.", "As cut, the slab has an electric field inside, from a polar cut or from charge that passes between its sides, and it wasn't relaxed. Another termination of this face needn't have one. Such a field tilts a slab's levels, and makes its energy depend on its thickness. So its figures are unreliable, and none is given as a value.", "The cut breaks 11.3 Lu–O (2.19 to 2.35 Å), 5.7 Ti–O (1.94 to 2.21 Å) and 2.8 Ti–Ti (2.95 to 2.98 Å) bonds per nm², for the two new faces together.", "The remaining notes are on the crystal's structure and ground state.", "Learned potentials relaxed some other structures of this formula and put them higher, and DFT didn't calculate them, so one may still be lower.", "The magnetic order is undecided, since the lowest states are too close to rank with confidence."], "on_the_method": {"known_error": "None applies, since it gives no value."}}, "run_times": {"this_property": ["The learned potential PET-OMat, first guess at the structure, which DFT may not use (30 atoms): 10 s on 4 vCPUs (AMD EPYC).", "The learned potential PET-OMat, screening and relaxations of candidate slabs, 9 runs: from 10 s (at most 96 atoms) to 7.4 min (at most 96 atoms, 11 faces) on 16 vCPUs (AMD EPYC), summing to 23 min.", "r²SCAN+U single point, 16 runs (spin-polarised): from 48 s (30 atoms, 75 k-points) to 30 min (180 atoms, 9 k-points, cell with vacuum) on 16 vCPUs (Intel Xeon), summing to 2.8 h.", "r²SCAN+U single point, 4 runs (spin-polarised, cell with vacuum): from 14 min (90 atoms, 50 k-points) to 2.7 h (180 atoms, 30 k-points) on 32 vCPUs (Intel Xeon), summing to 6.8 h.", "r²SCAN+U single point, 4 runs (spin-polarised, cell with vacuum): from 84 min to 2.6 h (both of those: 150 atoms, 15 k-points) on 32 vCPUs (Intel Xeon), summing to 8.3 h.", "r²SCAN+U single point (60 atoms, 25 k-points, spin-polarised, cell with vacuum): 54 min on 16 vCPUs (Intel Xeon).", "r²SCAN+U relaxation in a fixed cell, 5 runs (spin-polarised): from 4.8 min (30 atoms, 108 k-points, 6 steps) to 69 min (120 atoms, 6 k-points, cell with vacuum, 28 steps) on 16 vCPUs (Intel Xeon), summing to 2.2 h.", "r²SCAN+U relaxation in a fixed cell, 3 runs (spin-polarised, cell with vacuum): from 22 min (90 atoms, 8 k-points, 17 steps) to 45 min (180 atoms, 6 k-points, 9 steps) on 32 vCPUs (Intel Xeon), summing to 96 min.", "r²SCAN+U single point with band energies, 3 runs (spin-polarised): from 28 s (30 atoms, 24 k-points, bands at 1 k-point) to 17 min (180 atoms, 9 k-points, bands at 14 k-points, cell with vacuum) on 16 vCPUs, summing to 18 min.", "r²SCAN+U single point, out of memory (150 atoms, 50 k-points, spin-polarised, cell with vacuum): 31 s on 32 vCPUs (Intel Xeon).", "HSE06 single point with band energies (30 atoms, 24 k-points, bands at 3 k-points, spin-polarised): 2.2 min on 16 vCPUs (AMD EPYC).", "Together these used 643 vCPU-hours.", "These runs were for 8 cuts of its faces together."]}}